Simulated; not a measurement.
{"formula": "ZrNiPb", "space_group": "F-43m", "property": "band gap", "method": {"name": "HSE06, without phonons or spin–orbit coupling, but for the values that name the coupling", "program": "dft", "known_error": "In our tests on eight compounds of Cr, Fe, Co or Ni without moments, HSE06's gap was always wider than the measured one, by 0.5 to 2.3 eV, about as much as it lay above plain r²SCAN's."}, "notes": ["The change that spin–orbit coupling makes to the gap is from HSE06 made self-consistent with it."], "structure": {"cell": {"a": 6.196}, "sites": [["Zr", "4a", 0, 0, 0], ["Ni", "4c", 0.25, 0.25, 0.25], ["Pb", "4b", 0.5, 0.5, 0.5]], "relaxed_in": "r²SCAN", "starting_structure": "a calculated one from the Open Quantum Materials Database"}, "values": {"band_gap_eV": 0.41, "gap_type": "indirect", "valence_top_at": "Γ", "conduction_bottom_at": "X", "least_direct_gap_eV": 1.23, "least_direct_gap_at": "X", "band_gap_with_spin_orbit_eV": 0.4, "least_direct_gap_with_spin_orbit_eV": 0.85}, "ground_state": {"method": "r²SCAN", "program": "dft", "energy_above_hull_meV_per_atom": 0, "band_gap_eV": 0.46, "band_gap_with_spin_orbit_eV": 0.46, "magnetic_order": "none"}, "run_times": {"this_property": ["HSE06 single point, 2 runs (3 atoms): 7 s (6×6×6 k-mesh) and 11 s (4×4×4 k-mesh) on 16 vCPUs (AMD EPYC).", "HSE06+SOC single point (3 atoms, 4×4×4 k-mesh): 23 s on 16 vCPUs (AMD EPYC).", "Together these used 11 vCPU-minutes."]}}